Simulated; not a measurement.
{"formula": "Sr3Pt7Ga2", "space_group": "R-3m", "property": "relaxed structure and formation energy", "method": {"name": "r²SCAN", "program": "our DFT code", "known_error": "On alloys and other crystals with few anions or none in our tests, it missed measured formation enthalpies by 0.05 eV per atom and volumes by 1.5% on average. Its competing phases and elements may have used any of our builds. Put on one zero, their energies agreed within 0.13 meV per atom in nine of ten, but about one magnetic run in fifty ended in another state."}, "notes": ["The values with spin–orbit coupling rest on a further run, with no atom moved. All the others leave it out. In our tests on six compounds, our DFT code and VASP differed by 0.01 eV per atom on average in the coupling's effect on the formation energy.", "The hull is built from a list of measured and predicted phases of these elements, in the same method. Most of those were relaxed by a learned potential and then loosely by DFT, which in a few left the potential's cell as it was.", "In our tests the cohesive energies of 22 transition metals missed by 0.4 eV per atom on average, and a compound carries its elements' errors in proportion.", "The states at the Fermi level are averaged over about 0.1 eV.", "A label such as Sr1 counts that element's sites, in the structure's order.", "The formation energy is relative to fcc Sr (ferromagnetic in r²SCAN, unlike the real metal; the moments lower that metal by about 8 meV per Sr atom), fcc Pt and α-Ga.", "Our list of phases has no other structure of this formula, so none was compared."], "values": {"formation_energy_eV_per_atom": -0.944, "energy_above_hull_meV_per_atom": 3, "cohesive_energy_eV_per_atom": 5.18, "band_gap_eV": 0.0, "states_at_fermi_level_per_eV_per_atom": 0.36, "unenhanced_sommerfeld_coefficient_mJ_per_K2_per_mol_of_atoms": 0.84, "density_g_per_cm3": 12.71, "volume_Å3_per_atom": 19.25, "magnetic_order": "none", "formation_energy_with_spin_orbit_eV_per_atom": -0.909, "band_gap_with_spin_orbit_eV": 0.0, "states_at_fermi_level_with_spin_orbit_per_eV_per_atom": 0.35, "dimensions_of_bonding": 3, "is_polar": false, "nearest_neighbours_Å": {"Pt–Ga": 2.53, "Pt–Pt": 2.78, "Sr–Ga": 3.25, "Sr–Pt": 3.25}, "neighbours": {"Sr1": "6 Ga at 3.25 Å, 12 Pt at 3.42 Å and 2 Sr at 3.56 Å", "Sr2": "12 Pt (6 at 3.25, 3 at 3.31 and 3 at 3.33 Å) and 4 Sr (3 at 3.50 and 1 at 3.56 Å)", "Pt1": "6 Pt at 2.78 Å and 6 Sr at 3.31 Å [icosahedron]", "Pt2": "2 Ga at 2.53 and 2.54 Å, 5 Pt (1 at 2.78, 2 at 2.80 and 2 at 2.83 Å) and 5 Sr (2 at 3.25, 1 at 3.33 and 2 at 3.42 Å)", "Ga": "6 Pt (3 at 2.53 and 3 at 2.54 Å), 3 Sr at 3.25 Å and 3 Ga at 3.25 Å"}, "lowest_mixture_of_other_formulas": [{"formula": "SrPt2", "space_group": "Fd-3m", "share_of_atoms": 0.5, "formation_energy_eV_per_atom": -0.946, "structure_is_from": "the Materials Project"}, {"formula": "SrPt3Ga2", "space_group": "P6/mmm", "share_of_atoms": 0.5, "formation_energy_eV_per_atom": -0.947, "structure_is_by_analogy": true}], "energy_above_that_mixture_meV_per_atom": 3}, "structure": {"cell": {"a": 5.631, "c": 25.237}, "sites": [["Sr", "3a", 0, 0, 0], ["Sr", "6c", 0, 0, 0.1412], ["Pt", "3b", 0, 0, 0.5], ["Pt", "18h", 0.166, 0.834, 0.4104], ["Ga", "6c", 0, 0, 0.3326]], "relaxed_in": "r²SCAN", "before_relaxation": {"source": "a guess, made by putting other elements into a structure that a learned potential had relaxed, and scaling its cell", "space_group": "R-3m", "cell": {"a": 5.817, "c": 23.883}, "sites": [["Sr", "3a", 0, 0, 0], ["Sr", "6c", 0, 0, 0.1437], ["Pt", "3b", 0, 0, 0.5], ["Pt", "18h", 0.1645, 0.8355, 0.3978], ["Ga", "6c", 0, 0, 0.3301]]}}, "notes_on_the_results": {"notes": ["DFT reaches this structure both by itself and after a learned potential has taken the relaxation's first steps. No distortion of lower symmetry was looked for, except any that an order of spins or orbitals brings, so the crystal may be unstable against one.", "No lower state came from starting with parallel spins."]}, "run_times": {"relaxation_and_ground_state": ["The learned potential PET-MAD, first guess at the structure, which DFT may not use (12 atoms): 12 s on 4 vCPUs (AMD EPYC).", "Our DFT code, r²SCAN single point, 6 runs (12 atoms): from 11 s (49 k-points, spin-polarised) to 31 s (196 k-points, spin-polarised, light settings) on 4 vCPUs (Intel Xeon), summing to 1.9 min.", "Our DFT code, r²SCAN relaxation, 2 runs (12 atoms): 10 s (196 k-points, 4 steps) and 10 s (108 k-points, 5 steps) on 16 vCPUs (Intel Xeon).", "Our DFT code, r²SCAN single point with band energies (12 atoms, 196 k-points, bands at 150 k-points): 23 s on 16 vCPUs (Intel Xeon).", "Our DFT code, r²SCAN single point with density of states (12 atoms, 108 k-points, 864-point k-mesh for the density of states): 14 s on 16 vCPUs (Intel Xeon).", "Our DFT code, r²SCAN+SOC single point with density of states (12 atoms, 108 k-points, 864-point k-mesh for the density of states): 38 s on 16 vCPUs (Intel Xeon).", "Together these used 34 vCPU-minutes."]}}